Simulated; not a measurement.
{"formula": "TiRhIrZn", "space_group": "F-43m", "property": "surface energy and work function", "of": {"face": "(1 1 1)", "terminations": ["Ti, with Ir at 0.88 Å beneath it as cut", "Rh, with Zn at 0.88 Å beneath it as cut"]}, "method": {"name": "r²SCAN on a slab", "program": "dft", "known_error": "In our r²SCAN tests, work functions were 0.2 eV too low on average and up to 0.7 (37 faces of 16 crystals), and five elements' mean surface energies within 21% of measurement; compounds' are untested."}, "notes": ["The surface stress is rough: in our test on one face of a metal, it went from 0.8 to 1.9 N/m with the mesh and the thickness.", "The cut breaks 18.8 Rh–Ir (3.03 Å), 18.8 Ti–Rh (2.63 Å), 18.8 Ti–Zn (3.03 Å), 6.3 Ir–Zn (2.63 Å), 6.3 Rh–Zn (2.63 Å) and 6.3 Ti–Ir (2.63 Å) bonds per nm², for the two new faces together.", "The slab's two sides differ, so its energy and stress are their means, and any pair of numbers is in the order of the terminations.", "The slab is bare and stoichiometric. A learned potential (PET-OMat) chose its cut and starting positions, from which r²SCAN relaxed it, with its middle held. A reconstruction may have been missed, and no other thickness was tried.", "The values leave out spin–orbit coupling."], "values": {"mean_surface_energy_J_per_m2": 2.65, "work_function_eV": [3.3, 4.55], "mean_tensile_surface_stress_averaged_over_directions_N_per_m": 1.0, "outer_atoms_move_out_from_slab_middle_A": [{"Ti": -0.19}, {"Rh": -0.29}]}, "structure": {"cell": {"a": 6.064}, "sites": [["Ti", "4a", 0, 0, 0], ["Rh", "4c", 0.25, 0.25, 0.25], ["Ir", "4d", 0.75, 0.75, 0.75], ["Zn", "4b", 0.5, 0.5, 0.5]], "relaxed_in": "r²SCAN", "starting_structure": "a calculated one from the Open Quantum Materials Database", "slab": {"atoms": 16, "thickness_A": 14.0, "surface_cell": {"a": 4.29, "b": 4.29, "gamma": 120.0}}}, "ground_state": {"method": "r²SCAN", "program": "dft", "energy_above_hull_meV_per_atom": 0, "magnetic_order": "none"}, "notes_on_the_results": {"notes": ["Another cut of this face gives 2.71 J/m², as the mean of its two sides."]}, "run_times": {"this_property": ["The learned potential PET-OMat, first guess at the structure, which DFT may not use (4 atoms): 9 s on 4 vCPUs (AMD EPYC).", "The learned potential PET-OMat, screening and relaxations of candidate slabs, 3 runs (at most 112 atoms): from 21 s (1 face) to 62 s (8 faces) on 16 vCPUs, summing to 1.9 min.", "r²SCAN relaxation in a fixed cell, 6 runs (cell with vacuum): from 25 s (16 atoms, 81 k-points, 5 steps) to 62 s (40 atoms, 36 k-points, 4 steps) on 16 vCPUs, summing to 4.8 min.", "r²SCAN single point, 6 runs: from 29 s (8 atoms, 1,976 k-points) to 75 s (32 atoms, 104 k-points, cell with vacuum) on 16 vCPUs, summing to 4.7 min.", "r²SCAN single point, 5 runs: from 53 s (16 atoms, 169 k-points, cell with vacuum) to 2.4 min (4 atoms, 3,627 k-points) on 4 vCPUs (Intel Xeon), summing to 7.8 min.", "Together these used 3.6 vCPU-hours.", "These runs were for 6 cuts of its faces together."]}}